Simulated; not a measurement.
{"formula": "LiCuF2", "space_group": "R-3m", "property": "Bader charges", "method": {"name": "r²SCAN, with Bader's analysis of the density", "program": "our DFT code", "known_error": "In our tests on over 100 crystals, our DFT code's and VASP's mean charges of an element differed by 0.01 e in the median, and by about 0.3 e at most, in perchlorates, where our DFT code's match a calculation with all the electrons."}, "notes": ["A Bader charge is not an oxidation state: in a salt it's usually smaller, and in an alloy it also counts how the atoms share the space.", "Our own script averages the atoms' charges, and gives any maximum of the density on a bond between two like atoms of a non-metal or metalloid to those atoms.", "The remaining notes are on the crystal's structure and ground state.", "r²SCAN puts Cu's and Ag's filled d levels too high, so such a compound's gap is typically 1 to 2 eV too narrow, and can close."], "values": {"mean_charges_e": {"Li": 0.92, "Cu": 0.65, "F": -0.78}, "mean_basin_volumes_Å3": {"Li": 2.7, "Cu": 13.8, "F": 12.4}}, "structure": {"cell": {"a": 2.873, "c": 17.393}, "sites": [["Li", "3a", 0, 0, 0], ["Cu", "3b", 0, 0, 0.5], ["F", "6c", 0, 0, 0.3952]], "relaxed_in": "r²SCAN", "starting_structure": "a calculated one from the Materials Project"}, "ground_state": {"method": "r²SCAN", "program": "our DFT code", "energy_above_hull_meV_per_atom": 51, "magnetic_order": "none"}, "run_times": {"this_property": ["Our DFT code, r²SCAN single point with Bader charges (4 atoms, 1,323 k-points): 6 s on 4 vCPUs (Intel Xeon)."]}}